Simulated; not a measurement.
{"formula": "Ti2Nb2C3", "space_group": "C2/m", "property": "relaxed structure and formation energy", "method": {"name": "r²SCAN", "program": "dft", "known_error": "On alloys and other crystals with few anions or none in our tests, it missed measured formation enthalpies by 0.05 eV per atom and volumes by 1.5% on average. Its competing phases and elements may have used any of our builds. Put on one zero, their energies agreed within 0.13 meV per atom in nine of ten, but about one magnetic run in fifty ended in another state."}, "notes": ["A learned potential took the relaxation's first steps, and DFT finished it. No distortion of lower symmetry was looked for, except any that an order of spins or orbitals brings, so the crystal may be unstable against one.", "The hull is built from a list of measured and predicted phases of these elements, in the same method. Most of those were relaxed by a learned potential and then loosely by DFT, which in a few left the potential's cell as it was.", "In our tests the cohesive energies of 22 transition metals missed by 0.4 eV per atom on average, and a compound carries its elements' errors in proportion.", "The states at the Fermi level are averaged over about 0.1 eV.", "A label such as C1 counts that element's sites, in the structure's order.", "The formation energy is relative to ω-Ti (lower in r²SCAN than its usual form), bcc Nb and graphite.", "Our list of phases has no other structure of this formula, so none was compared."], "values": {"formation_energy_eV_per_atom": -0.814, "energy_above_hull_meV_per_atom": 11, "cohesive_energy_eV_per_atom": 7.25, "band_gap_eV": 0.0, "states_at_fermi_level_per_eV_per_atom": 0.32, "unenhanced_sommerfeld_coefficient_mJ_per_K2_per_mol_of_atoms": 0.75, "density_g_per_cm3": 6.25, "volume_Å3_per_atom": 12.05, "magnetic_order": "none", "dimensions_of_bonding": 3, "is_polar": false, "nearest_neighbours_Å": {"Ti–C": 2.12, "Nb–C": 2.14}, "neighbours": {"Ti": "5 C (1 at 2.12, 2 at 2.17 and 2 at 2.20 Å), 7 Nb at 3.00 to 3.23 Å and 5 Ti (1 at 3.01, 2 at 3.03 and 2 at 3.12 Å)", "Nb": "4 C (2 at 2.14, 1 at 2.19 and 1 at 2.23 Å), 7 Ti at 3.00 to 3.23 Å and 5 Nb (2 at 3.03, 2 at 3.12 and 1 at 3.25 Å)", "C1": "4 Ti at 2.17 Å and 2 Nb at 2.19 Å", "C2": "3 Ti (1 at 2.12 and 2 at 2.20 Å) and 3 Nb (2 at 2.14 and 1 at 2.23 Å)"}, "lowest_mixture_of_other_formulas": [{"formula": "Ti6C5", "space_group": "C2/m", "share_of_atoms": 0.524, "formation_energy_eV_per_atom": -0.984, "structure_is_from": "Alexandria"}, {"formula": "Nb6C5", "space_group": "C2/m", "share_of_atoms": 0.262, "formation_energy_eV_per_atom": -0.699, "structure_is_from": "the Materials Project"}, {"formula": "Nb2C", "space_group": "Pnma", "share_of_atoms": 0.214, "formation_energy_eV_per_atom": -0.591, "structure_is_from": "the Materials Project"}], "energy_above_that_mixture_meV_per_atom": 11}, "structure": {"cell": {"a": 10.194, "b": 3.116, "c": 5.384, "beta": 99.59}, "sites": [["Ti", "4i", 0.3736, 0, 0.1106], ["Nb", "4i", 0.1313, 0, 0.3661], ["C", "2a", 0, 0, 0], ["C", "4i", 0.2501, 0, 0.7535]], "relaxed_in": "r²SCAN", "before_relaxation": {"source": "a calculated one from the Alexandria database", "space_group": "C2/m", "cell": {"a": 10.216, "b": 3.131, "c": 5.405, "beta": 99.52}, "sites": [["Ti", "4i", 0.3734, 0, 0.1108], ["Nb", "4i", 0.1312, 0, 0.3666], ["C", "2a", 0, 0, 0], ["C", "4i", 0.2495, 0, 0.7547]]}}, "notes_on_the_results": {"notes": ["Through its 5 C, Ti shares edges with 5 Ti and 3 Nb, and corners with 2 Ti (Ti–C–Ti 180°) and 7 Nb. Through its 4 C, Nb shares edges with 3 Ti and 2 Nb, and corners with 7 Ti and 3 Nb (Nb–C–Nb 94 to 180°).", "The relaxed crystal is itself among the listed phases, one from Alexandria.", "No lower state came from starting with parallel or opposed spins."]}, "run_times": {"relaxation_and_ground_state": ["The learned potential PET-MAD, first guess at the structure, which DFT may not use (7 atoms): 16 s on 4 vCPUs (Intel Xeon).", "r²SCAN single point, 10 runs: from 6 s (7 atoms, 480 k-points, light settings) to 33 s (14 atoms, 216 k-points, spin-polarised, light settings) on 4 vCPUs, summing to 2.1 min.", "r²SCAN single point (7 atoms, 432 k-points, spin-polarised, light settings): 3 s on one H100 GPU.", "r²SCAN single point, 2 runs (14 atoms, 240 k-points, spin-polarised, light settings): 8 to 28 s each on 16 vCPUs (AMD EPYC).", "r²SCAN relaxation (7 atoms, 432 k-points, 6 steps): 5 s on 16 vCPUs (AMD EPYC).", "r²SCAN single point with band energies (7 atoms, 600 k-points, bands at 732 k-points): 59 s on 4 vCPUs (AMD EPYC 7R43).", "Together these used 24 vCPU-minutes and 3 s of an H100."]}}